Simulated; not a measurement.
{"formula": "KAcTiS4", "space_group": "P2_1/m", "property": "Bader charges", "method": {"name": "r²SCAN+rVV10, with Bader's analysis of the density", "program": "our DFT code", "known_error": "In our tests on over 100 crystals, our DFT code's and VASP's mean charges of an element differed by 0.01 e in the median, and by about 0.3 e at most, in perchlorates, where our DFT code's match a calculation with all the electrons."}, "notes": ["A Bader charge is not an oxidation state: in a salt it's usually smaller, and in an alloy it also counts how the atoms share the space.", "Our own script averages the atoms' charges, and gives any maximum of the density on a bond between two like atoms of a non-metal or metalloid to those atoms.", "The values leave out spin–orbit coupling.", "The remaining notes are on the crystal's structure and ground state.", "The gap in r²SCAN+rVV10 is typically 20 to 30% too narrow, by our tests."], "values": {"mean_charges_e": {"K": 0.85, "Ac": 2.09, "Ti": 1.77, "S": -1.18}, "mean_basin_volumes_Å3": {"K": 21.9, "Ac": 24.5, "Ti": 9.9, "S": 34.2}}, "structure": {"cell": {"a": 6.984, "b": 6.686, "c": 8.688, "beta": 107.73}, "sites": [["K", "2e", 0.216, 0.25, 0.4313], ["Ac", "2e", 0.267, 0.25, 0.9442], ["Ti", "2e", 0.7115, 0.25, 0.8018], ["S", "2e", 0.8973, 0.25, 0.0648], ["S", "2e", 0.9141, 0.25, 0.6458], ["S", "4f", 0.5041, 0.0075, 0.235]], "relaxed_in": "r²SCAN+rVV10", "starting_structure": "a calculated one from the Alexandria database"}, "ground_state": {"method": "r²SCAN+rVV10", "program": "our DFT code", "energy_above_hull_meV_per_atom": 12, "magnetic_order": "none"}, "run_times": {"this_property": ["Our DFT code, r²SCAN+rVV10 single point with Bader charges (14 atoms, 96 k-points): 23 s on 16 vCPUs (Intel Xeon)."]}}